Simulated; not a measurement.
{"formula": "InAl3As4", "space_group": "P-43m", "property": "self-trapping of a carrier as a small polaron", "of": {"carrier": "electron"}, "method": {"name": "r²SCAN supercell at one k-point, searched from several distortions in PBEsol, with the carrier's self-interaction avoided by taking its energy from an orbital of the distorted, neutral cell and its forces from a run with a twentieth of it", "program": "VASP 6.6.1, with our DFT code for the permittivities", "known_error": "In 34 cases in oxides and halides, of which only three were free holes, it agreed with measurement on whether a carrier traps itself."}, "notes": ["A starting distortion around a single atom was calculated for In and Al, and for no other element.", "The remaining notes are on the crystal's structure and ground state.", "The gap in r²SCAN is typically 20 to 30% too narrow, by our tests."], "structure": {"cell": {"a": 5.78}, "sites": [["In", "1a", 0, 0, 0], ["Al", "3c", 0, 0.5, 0.5], ["As", "4e", 0.2606, 0.2606, 0.2606]], "relaxed_in": "r²SCAN", "starting_structure": "an ordered model of a disordered alloy, made by putting other elements into a structure from the Materials Project or the Crystallography Open Database and relaxing it with the learned potential PET-OMat"}, "values": {"trapping_energy_eV": 0.0}, "ground_state": {"method": "r²SCAN", "program": "our DFT code", "energy_above_hull_meV_per_atom": 11, "magnetic_order": "none"}, "notes_on_the_results": {"notes": ["The supercell has 48 atoms, and its images lie 10.0 Å apart. In that cell, at one mean-value k-point, away from Γ, VASP relaxed two starting distortions with PBEsol, in which none bound the electron, and then the likeliest of them with r²SCAN. In r²SCAN, at that k-point, the undistorted cell's lowest empty orbital is 38% on As, 34% on Al and 28% on In, counting only what lies within spheres about the atoms, which would miss much of it if it is s-like.", "No self-trapped electron was found. From the likeliest starting structure it spread too far to count as localised in both functionals, even when the forces that it exerts on the atoms were artificially increased. So the trapping energy is given as 0. A large polaron, wider than the cell, isn't ruled out."]}, "run_times": {"this_property": ["Our DFT code, r²SCAN single point (8 atoms, 54 k-points): 5 s on 4 vCPUs (AMD EPYC).", "Our DFT code, r²SCAN DFPT Γ-point phonons, permittivity and Born charges with their ground state (8 atoms, 5×5×5 k-mesh, further k-points of its own for the field's response): 29 s on 16 vCPUs (AMD EPYC)."]}}